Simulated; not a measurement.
{"formula": "HgCd3Te4", "space_group": "I-42m", "property": "phonon spectrum", "method": {"name": "harmonic phonons by finite displacements in r²SCAN+rVV10", "program": "The DFT code for the forces and phonopy 4.13 for the interpolation, with our own scripts for the force constants and sums", "known_error": "In our tests of r²SCAN on insulators without moments, the highest optical frequency at Γ, without any longitudinal shift, was typically 1.3% from the measured one (91 crystals) and the entropy at 298 K 1.2% (62), with nine in ten within about 6 and 4%, but one soft polar mode was 30% too low."}, "notes": ["The force constants are from frozen waves at 4 distinct wavevectors, on a superlattice that is at least 13 Å across.", "The LO–TO splitting is from Born charges and ε∞ found by perturbation theory with r²SCAN.", "The optical frequencies at Γ are without the shift of the longitudinal modes.", "The sums over the modes are given whether or not the crystal survives to each temperature, and leave out anharmonicity and thermal expansion.", "An instability between the calculated wavevectors could be missed, as could a weak one to a uniform strain.", "The Debye temperature is that of a Debye spectrum with the same mean frequency, and can lie far from the usual one, which rests on the sound waves.", "The dispersion's lines are in the reciprocal axes of the conventional cell, and run from Γ up to the wave that doubles the primitive cell. A point with * is interpolated, which is least sure for the lowest branches, and can make a real mode imaginary. At ζ = 0 the longitudinal modes have their shift for that direction.", "Wavevectors q are in the reciprocal axes of the conventional cell.", "The values leave out spin–orbit coupling.", "The remaining notes are on the crystal's structure and ground state.", "Without spin–orbit coupling, a narrow gap in r²SCAN+rVV10 of a compound of Sb, Te, Hg or Tl can be too wide as well as too narrow.", "With spin–orbit coupling a gap in r²SCAN+rVV10 is usually too narrow, so it needn't be nearer the real one than the gap without."], "values": {"has_imaginary_modes": false, "highest_frequency_cm-1": 162, "optical_frequencies_at_gamma_cm-1": [25, 25, 30, 42, 44, 44, 106, 106, 114, 122, 123, 130, 132, 132, 136, 147, 147, 150, 150, 152, 155], "highest_longitudinal_frequency_at_gamma_cm-1": 162, "frequencies_at_zone_boundary_cm-1": {"q = (1/2, 1/2, 0)": [21, 22, 22, 26, 29, 31, 40, 44, 86, 89, 96, 103, 124, 128, 132, 141, 142, 145, 145, 145, 145, 146, 152, 156], "q = (0, 0, 1)": [21, 21, 22, 32, 32, 32, 32, 32, 69, 75, 113, 113, 130, 131, 133, 136, 136, 145, 145, 148, 148, 149, 154, 157], "q = (1/2, 0, 1/2)": [25, 28, 29, 32, 38, 38, 44, 45, 74, 78, 100, 101, 124, 128, 129, 137, 138, 145, 146, 147, 151, 152, 156, 156]}, "dispersion_cm-1": {"(ζ, 0, 0)": {"ζ = 0": [0, 0, 0, 25, 25, 30, 42, 44, 45, 106, 108, 114, 122, 123, 130, 132, 136, 141, 147, 150, 150, 152, 155, 161], "ζ = 1/4*": [17, 22, 26, 29, 33, 36, 39, 44, 45, 100, 102, 111, 125, 126, 126, 135, 136, 142, 146, 149, 151, 153, 156, 160], "ζ = 1/2*": [25, 27, 29, 32, 35, 39, 45, 46, 70, 87, 90, 108, 123, 128, 129, 137, 142, 142, 145, 148, 152, 152, 155, 157], "ζ = 3/4*": [23, 25, 28, 33, 34, 36, 38, 40, 73, 78, 99, 111, 125, 129, 130, 137, 145, 145, 146, 148, 149, 152, 152, 154], "ζ = 1": [21, 21, 22, 32, 32, 32, 32, 32, 69, 75, 113, 113, 130, 131, 133, 136, 136, 145, 145, 148, 148, 149, 154, 157]}, "(ζ, ζ, 0)": {"ζ = 0": [0, 0, 0, 25, 25, 30, 42, 44, 45, 106, 108, 114, 122, 123, 130, 132, 136, 141, 147, 150, 150, 152, 155, 161], "ζ = 1/8*": [12, 16, 26, 27, 29, 30, 40, 44, 44, 102, 105, 113, 124, 125, 128, 134, 135, 142, 146, 149, 150, 152, 156, 161], "ζ = 1/4*": [20, 25, 29, 30, 33, 36, 42, 43, 52, 97, 100, 110, 125, 127, 127, 136, 137, 143, 145, 147, 149, 153, 154, 158], "ζ = 3/8*": [23, 23, 26, 28, 33, 34, 39, 43, 71, 95, 97, 104, 125, 128, 130, 138, 141, 144, 144, 146, 148, 150, 151, 156], "ζ = 1/2": [21, 22, 22, 26, 29, 31, 40, 44, 86, 89, 96, 103, 124, 128, 132, 141, 142, 145, 145, 145, 145, 146, 152, 156]}, "(0, 0, ζ)": {"ζ = 0": [0, 0, 0, 25, 25, 31, 42, 44, 44, 106, 106, 116, 122, 123, 130, 132, 132, 147, 147, 148, 150, 150, 155, 162], "ζ = 1/4*": [9, 9, 19, 26, 26, 30, 40, 42, 42, 107, 107, 111, 123, 124, 133, 133, 133, 146, 146, 148, 149, 149, 155, 162], "ζ = 1/2*": [17, 17, 26, 27, 27, 37, 38, 38, 38, 100, 110, 110, 125, 126, 134, 134, 135, 146, 146, 149, 149, 150, 153, 161], "ζ = 3/4*": [21, 21, 23, 28, 28, 34, 34, 34, 55, 87, 112, 112, 128, 129, 135, 135, 135, 145, 145, 148, 148, 151, 152, 159], "ζ = 1": [21, 21, 22, 32, 32, 32, 32, 32, 69, 75, 113, 113, 130, 131, 133, 136, 136, 145, 145, 148, 148, 149, 154, 157]}}, "density_of_states": {"bin_width_cm-1": 10, "percent_of_modes": [0, 1, 14, 13, 6, 1, 1, 1, 2, 5, 5, 1, 11, 7, 19, 13, 0]}, "mean_frequency_cm-1": 97, "mean_frequency_by_element_cm-1": {"Hg": 59, "Cd": 94, "Te": 108}, "debye_temperature_of_the_mean_frequency_K": 186, "widest_gap_cm-1": 0, "zero_point_energy_meV_per_atom": 18.0, "vibrational_free_energy_meV_per_atom": {"50 K": 15, "100 K": 6, "200 K": -28, "298 K": -73, "600 K": -258, "1000 K": -562}, "vibrational_entropy_J_per_K_mol_atoms": {"50 K": 12.0, "100 K": 24.1, "200 K": 39.7, "298 K": 49.3, "600 K": 66.5, "1000 K": 79.2}, "isochoric_heat_capacity_J_per_K_mol_atoms": {"50 K": 13.8, "100 K": 20.7, "200 K": 23.7, "298 K": 24.4, "600 K": 24.8, "1000 K": 24.9}, "isochoric_specific_heat_at_298_K_J_per_g_K": 0.186, "mean_on_site_force_constant_N_per_m": {"Hg": 62, "Cd": 76, "Te": 105}, "rms_displacement_along_one_axis_at_298_K_Å": {"Hg": 0.188, "Cd": 0.162, "Te": 0.139}, "rms_displacement_along_one_axis_at_0_K_Å": {"Hg": 0.048, "Cd": 0.05, "Te": 0.043}, "rms_displacement_by_axis_at_298_K_Å": {"Hg": {"c": 0.187, "perpendicular to c": 0.188}, "Cd": {"c": 0.161, "perpendicular to c": 0.162}, "Te": {"c": 0.138, "perpendicular to c": 0.14}}}, "structure": {"cell": {"a": 6.518, "c": 13.042}, "sites": [["Hg", "2a", 0, 0, 0], ["Cd", "2b", 0, 0, 0.5], ["Cd", "4d", 0, 0.5, 0.25], ["Te", "8i", 0.2494, 0.2494, 0.3747]], "relaxed_in": "r²SCAN+rVV10", "starting_structure": "a calculated one from the Alexandria database"}, "ground_state": {"method": "r²SCAN+rVV10", "program": "dft", "energy_above_hull_meV_per_atom": 3, "magnetic_order": "none"}, "notes_on_the_results": {"notes": ["The zone's boundary is listed only where a wave doubles the cell. The softest mode there has 50% of its kinetic energy on Hg, 34% on Te and 17% on Cd, and moves the atoms mostly perpendicular to c. Hg moves furthest.", "The spectrum has no gap wider than 6 cm⁻¹."]}, "run_times": {"this_property": ["r²SCAN+rVV10 single point (8 atoms, 256 k-points): 28 s on 4 vCPUs (AMD EPYC).", "r²SCAN+rVV10 single point, 34 runs: from 18 s (8 atoms, 256 k-points) to 56 s (16 atoms, 128 k-points) on 16 vCPUs (AMD EPYC), summing to 22 min.", "r²SCAN DFPT permittivity and Born charges with their ground state (8 atoms, 147 k-points, further k-points of its own for the field's response): 2.8 min on 4 vCPUs (Intel Xeon 6975P-C).", "phonopy, phonon spectrum and thermal properties from given force constants (8 atoms): 2 s on 4 vCPUs (AMD EPYC).", "phonopy, phonon density of states from given force constants (8 atoms): 1 s on 4 vCPUs (Intel Xeon).", "phonopy, phonon dispersion from given force constants (8 atoms): 1 s on 4 vCPUs (Intel Xeon).", "Together these used 6.0 vCPU-hours."]}}